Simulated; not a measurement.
{"layers_of": "H", "formula": "H", "series": "Only the coverage changes.", "face": "RuAl(100)", "about": "Part of a network of reactions for the thermal atomic layer deposition of RuAl on itself. The slab was cut from the crystal at rev-vdW-DF2's lattice (a = 2.993 Å), and is 8.8 Å thick, with its lowest 57% of atoms held and Al outermost. In rev-vdW-DF2 it had the lowest surface energy of 8 endings of 5 low-index faces that aren't polar, each in its smallest cell, at chemical potentials midway between those of the film's equilibria with its two neighbouring solids. In rev-vdW-DF2's tests of this slab with Cl, CO and an adatom, a finer k-mesh than the energies' moved an energy of adsorption by up to 0.02 eV (0.9%), a wider cell (where the site was the same) by 0.02 eV (0.9%), and more held layers by 0.02 eV (1.2%), where the percentages are of those energies' mean size.", "method": "Plane-wave PAW DFT in our DFT code. rev-vdW-DF2 made the structures and vibrations, from starts that learned potentials proposed, and r²SCAN+rVV10, optB88-vdW and RPBE are single points on those structures. optB88-vdW is close kin to rev-vdW-DF2, so their agreement shows little. RPBE has no dispersion, so it binds large fragments too weakly, to the slab and to each other. A star marks what is adsorbed. Energies are electronic, with no zero-point energy unless they say so. PET-MAD ran with D3 dispersion. The slab is Al48Ru36, with its lowest 48 atoms held, in a cell of 1.07 nm² by 25 Å, with a dipole correction. Its k-mesh is 2×2 shifted for structures and 3×3 for energies, which are extrapolated from a Gaussian smearing of 0.2 eV. Each energy had a search for lower electronic states. rev-vdW-DF2's also tested for a magnet, and the other methods have spin only where it found one. Each layer is the lowest that was found with every copy whole and touching the slab, and with no atom of the slab over about 1.8 Å from its site. It has to repeat with the cell, so an order that doesn't fit is missed. Copies may not come within bonding distance, of about 1.25 single bonds, except by metal, Si or B atoms, or as bare P. Nothing here tests a layer against breaking up, or against a compound of the film.", "known_errors": ["Against 9 binding energies of H, O and small molecules on Ru, Rh and Ir, derived from measurements, the mean absolute error was 0.33 eV (29% of the mean size) in rev-vdW-DF2, 0.49 (43%) in r²SCAN+rVV10, 0.33 (29%) in optB88-vdW and 0.29 (25%) in RPBE. In rev-vdW-DF2, all of them were too strong. RPBE's error is mostly that of NH₃ and two alkanes, which it binds too weakly or not at all. In rev-vdW-DF2, 7 differences between them of over 0.2 eV (0.61 on average) were 25% off, and 100% had the right sign. So rev-vdW-DF2 missed our pass mark (0.2 eV and 25%, with differences under 50% off and 85% right in sign). Trends between faces are barely tested. No measured case had a halogen, a precursor or a large ligand, or was on Mo or a compound.", "Against the 7 densest layers seen in vacuum on Ru and Rh, the mean absolute error was 0.10 of a layer (17% of the mean size) in rev-vdW-DF2, 0.14 (23%) in r²SCAN+rVV10, 0.10 (17%) in optB88-vdW and 0.08 (14%) in RPBE. Ours end where one more molecule binds by under 30 kT, partly at assumed temperatures, and Cl's and Br's were 56% and 31% too dense in rev-vdW-DF2, though slow sticking may limit the measured ones. Against 2 measured falls of binding with coverage on Ru, the mean absolute error was 0.18 eV (41% of the mean size) in rev-vdW-DF2, 0.15 (34%) in r²SCAN+rVV10, 0.18 (40%) in optB88-vdW and 0.07 (16%) in RPBE. So rev-vdW-DF2 met our pass mark (20% in the layers, and 0.2 eV and 50% in the falls). No measured case was of a large ligand, or on Mo or a compound.", "For 42 random fragments and faces, a search twice as long from another seed differed by 0.010 eV a copy on average over 216 counts (4% of their mean change with coverage), and 0.24 at worst, where no atom of the slab had moved by over 0.8 Å. Where one had, it was 0.037 eV a copy on average over 69 counts (11% of their mean change with coverage), and 0.23 at worst.", "In 54 random cases with no spin in the narrower cells, VASP's r²SCAN+rVV10 gave the changes in a copy's mean energy with coverage within 0.011 eV of this program's on average (2.4% of their mean size), and 0.05 eV at worst."], "search": "At each count the learned potential PET-MAD began 64 to 96 relaxations, of ordered and random arrangements and of changes to the lowest. Another learned potential also ranked the lowest, with short anneals. DFT relaxed up to 4 of each count, and a lower one may exist.", "reaction": "½ H2(g) → H*", "how_to_read": "A further copy's energy is the mean for those added since the row before. Structures have z from the clean slab's highest atom. Only the last listed copy vibrates, with everything else still, and it needn't be a typical one.", "clean_face_in_rev-vdW-DF2": {"sides_Å": [[10.79, 0.0], [-4.15, 9.96]], "repeats_of_its_smallest_cell": 12, "work_function_eV": 3.36, "highest_atoms_Å": "Ru 2.91 7.06 -1.26; Ru 5.40 5.40 -1.26; Ru 7.89 3.74 -1.26; Ru -1.25 6.23 -1.26; Ru 1.25 4.57 -1.26; Ru 3.74 2.91 -1.26; Ru 6.23 1.25 -1.26; Ru 4.57 9.55 -1.26; Ru -0.42 2.08 -1.26; Ru 2.08 0.42 -1.26; Ru 0.42 8.72 -1.26; Ru 7.06 7.89 -1.26; Al 2.49 9.13 0.00; Al 4.98 7.47 0.00; Al 7.47 5.81 0.00; Al -1.66 8.30 0.00; Al 0.83 6.64 0.00; Al 3.32 4.98 0.00; Al 5.81 3.32 0.00; Al 8.30 1.66 0.00; Al -0.83 4.15 0.00; Al 1.66 2.49 0.00; Al 4.15 0.83 0.00; Al 0.00 0.00 0.00"}, "layers": [{"copies": 1, "per_nm²": 0.9, "each_further_copy_eV": {"rev-vdW-DF2": -0.19, "r²SCAN+rVV10": -0.1, "optB88-vdW": -0.25, "RPBE": -0.16, "range": "0.15 eV, 86% of their mean size (0.15 eV without RPBE)", "signs": "agree"}, "in_rev-vdW-DF2": {"copies_by_their_bonds": {"H to 1 Al": 1}, "bonds_to_the_slab_Å": {"H–Al": "1.62"}, "mean_bader_charge_e": -0.77, "work_function_eV": 3.79, "largest_move_of_a_slab_atom_Å": 0.31, "the_last_copy's_wavenumbers_cm-1": "498 503 1695", "structure_Å": "H 0.00 0.00 1.93"}}, {"copies": 4, "per_nm²": 3.7, "each_further_copy_eV": {"rev-vdW-DF2": -0.18, "r²SCAN+rVV10": -0.25, "optB88-vdW": -0.16, "RPBE": -0.07, "range": "0.18 eV, 109% of their mean size (0.09 eV without RPBE)", "signs": "agree"}, "mean_of_all_copies_eV": {"rev-vdW-DF2": -0.18, "r²SCAN+rVV10": -0.21, "optB88-vdW": -0.18, "RPBE": -0.09}, "in_rev-vdW-DF2": {"copies_by_their_bonds": {"H to 1 Ru": 2, "H to 1 Al": 2}, "bonds_to_the_slab_Å": {"H–Al": "1.61", "H–Ru": "1.67"}, "to_the_nearest_other_copy_Å": "2.53", "mean_bader_charge_e": -0.57, "work_function_eV": 4.07, "largest_move_of_a_slab_atom_Å": 0.31, "the_last_copy_is_bonded": "H to 1 Ru", "the_last_copy's_wavenumbers_cm-1": "559 571 1729", "structure_Å": "H 2.01 0.46 0.53; H -0.05 -0.07 1.90; H 1.71 2.56 1.90; H -0.35 2.03 0.53"}}, {"copies": 8, "per_nm²": 7.4, "each_further_copy_eV": {"rev-vdW-DF2": -0.21, "r²SCAN+rVV10": -0.25, "optB88-vdW": -0.2, "RPBE": -0.11, "range": "0.14 eV, 73% of their mean size (0.05 eV without RPBE)", "signs": "agree"}, "mean_of_all_copies_eV": {"rev-vdW-DF2": -0.2, "r²SCAN+rVV10": -0.23, "optB88-vdW": -0.19, "RPBE": -0.1}, "in_rev-vdW-DF2": {"copies_by_their_bonds": {"H to 1 Ru": 4, "H to 1 Al": 4}, "bonds_to_the_slab_Å": {"H–Al": "1.60 to 1.61", "H–Ru": "1.66 to 1.67"}, "to_the_nearest_other_copy_Å": "2.47 to 2.56", "mean_bader_charge_e": -0.56, "work_function_eV": 4.71, "largest_move_of_a_slab_atom_Å": 0.29, "the_last_copy_is_bonded": "H to 1 Al", "the_last_copy's_wavenumbers_cm-1": "519 543 1757", "structure_Å": "H 2.87 7.05 0.51; H 0.42 8.68 0.51; H 3.40 4.92 1.86; H 0.78 6.57 1.88; H -1.23 6.24 0.50; H 1.26 4.58 0.50; H 2.53 9.19 1.86; H -1.75 8.35 1.86"}}, {"copies": 12, "per_nm²": 11.2, "each_further_copy_eV": {"rev-vdW-DF2": -0.23, "r²SCAN+rVV10": -0.33, "optB88-vdW": -0.19, "RPBE": -0.1, "range": "0.23 eV, 108% of their mean size (0.14 eV without RPBE)", "signs": "agree"}, "mean_of_all_copies_eV": {"rev-vdW-DF2": -0.21, "r²SCAN+rVV10": -0.26, "optB88-vdW": -0.19, "RPBE": -0.1}, "in_rev-vdW-DF2": {"copies_by_their_bonds": {"H to 1 Ru": 7, "H to 1 Al": 5}, "bonds_to_the_slab_Å": {"H–Al": "1.60 to 1.61", "H–Ru": "1.67 to 1.68"}, "to_the_nearest_other_copy_Å": "2.44 to 2.54", "mean_bader_charge_e": -0.55, "work_function_eV": 4.88, "largest_move_of_a_slab_atom_Å": 0.24, "the_last_copy_is_bonded": "H to 1 Ru", "the_last_copy's_wavenumbers_cm-1": "447 749 1722", "structure_Å": "H 4.94 7.47 1.82; H 4.51 9.57 0.45; H 6.24 1.26 0.47; H 3.76 2.83 0.47; H 4.17 0.71 1.83; H 5.80 3.40 1.83; H 1.59 2.56 1.82; H 8.36 1.62 1.82; H 2.04 0.52 0.46; H 7.89 3.75 0.48; H -0.40 1.98 0.45; H 5.40 5.38 0.46"}}, {"copies": 14, "per_nm²": 13.0, "each_further_copy_eV": {"rev-vdW-DF2": -0.28, "r²SCAN+rVV10": -0.33, "optB88-vdW": -0.27, "RPBE": -0.16, "range": "0.17 eV, 65% of their mean size (0.06 eV without RPBE)", "signs": "agree"}, "mean_of_all_copies_eV": {"rev-vdW-DF2": -0.22, "r²SCAN+rVV10": -0.27, "optB88-vdW": -0.2, "RPBE": -0.11}, "in_rev-vdW-DF2": {"copies_by_their_bonds": {"H to 1 Ru": 8, "H to 1 Al": 6}, "bonds_to_the_slab_Å": {"H–Al": "1.60", "H–Ru": "1.67 to 1.68"}, "to_the_nearest_other_copy_Å": "2.44 to 2.52", "mean_bader_charge_e": -0.55, "work_function_eV": 5.17, "largest_move_of_a_slab_atom_Å": 0.23, "the_last_copy_is_bonded": "H to 1 Ru", "the_last_copy's_wavenumbers_cm-1": "457 752 1715", "structure_Å": "H 4.90 7.41 1.80; H 4.59 9.56 0.45; H 6.23 1.27 0.45; H 7.00 7.88 0.45; H 3.76 2.84 0.46; H 4.18 0.70 1.80; H 5.81 3.41 1.81; H 1.62 2.63 1.80; H 8.30 1.67 1.80; H -4.10 9.93 1.82; H 2.05 0.50 0.45; H 7.88 3.71 0.44; H -0.42 2.05 0.44; H 5.46 5.40 0.44"}}, {"copies": 16, "per_nm²": 14.9, "each_further_copy_eV": {"rev-vdW-DF2": -0.15, "r²SCAN+rVV10": -0.18, "optB88-vdW": -0.14, "RPBE": -0.03, "range": "0.15 eV, 120% of their mean size (0.04 eV without RPBE)", "signs": "too near zero to tell"}, "mean_of_all_copies_eV": {"rev-vdW-DF2": -0.21, "r²SCAN+rVV10": -0.26, "optB88-vdW": -0.2, "RPBE": -0.1}, "in_rev-vdW-DF2": {"copies_by_their_bonds": {"H to 1 Ru": 9, "H to 1 Al": 7}, "bonds_to_the_slab_Å": {"H–Al": "1.59 to 1.60", "H–Ru": "1.67 to 1.68"}, "to_the_nearest_other_copy_Å": "2.43 to 2.55", "mean_bader_charge_e": -0.54, "work_function_eV": 5.46, "largest_move_of_a_slab_atom_Å": 0.22, "the_last_copy_is_bonded": "H to 1 Ru", "the_last_copy's_wavenumbers_cm-1": "468 760 1714", "structure_Å": "H 4.99 7.36 1.80; H 0.40 8.75 0.43; H 4.59 9.56 0.44; H 6.23 1.21 0.45; H 6.97 7.88 0.42; H 3.74 2.92 0.44; H 4.10 0.78 1.80; H 5.81 3.41 1.79; H 1.61 2.63 1.79; H 8.34 1.72 1.79; H -4.08 9.92 1.80; H 2.07 0.44 0.43; H 7.89 3.72 0.43; H -0.43 2.05 0.43; H 2.46 9.04 1.80; H 5.47 5.39 0.42"}}, {"copies": 18, "per_nm²": 16.7, "each_further_copy_eV": {"rev-vdW-DF2": -0.29, "r²SCAN+rVV10": -0.34, "optB88-vdW": -0.29, "RPBE": -0.18, "range": "0.16 eV, 58% of their mean size (0.05 eV without RPBE)", "signs": "agree"}, "mean_of_all_copies_eV": {"rev-vdW-DF2": -0.22, "r²SCAN+rVV10": -0.27, "optB88-vdW": -0.21, "RPBE": -0.11}, "in_rev-vdW-DF2": {"copies_by_their_bonds": {"H to 1 Ru": 10, "H to 1 Al": 8}, "bonds_to_the_slab_Å": {"H–Al": "1.59 to 1.60", "H–Ru": "1.67 to 1.68"}, "to_the_nearest_other_copy_Å": "2.47 to 2.54", "mean_bader_charge_e": -0.54, "work_function_eV": 5.74, "largest_move_of_a_slab_atom_Å": 0.21, "the_last_copy_is_bonded": "H to 1 Al", "the_last_copy's_wavenumbers_cm-1": "524 560 1806", "structure_Å": "H 7.88 3.73 0.42; H 1.29 4.60 0.40; H -1.24 6.20 0.42; H 1.54 2.48 1.78; H 7.53 5.77 1.79; H 0.83 6.64 1.77; H 5.87 3.28 1.79; H 3.32 4.98 1.79; H -1.70 8.33 1.79; H 6.23 1.26 0.42; H 2.08 0.41 0.43; H 5.39 5.43 0.43; H 3.70 2.89 0.43; H 7.07 7.88 0.43; H 2.89 7.00 0.40; H 0.44 8.72 0.42; H 4.21 0.79 1.79; H 4.94 7.58 1.78"}}, {"copies": 22, "per_nm²": 20.5, "each_further_copy_eV": {"rev-vdW-DF2": -0.26, "r²SCAN+rVV10": -0.31, "optB88-vdW": -0.25, "RPBE": -0.13, "range": "0.18 eV, 76% of their mean size (0.06 eV without RPBE)", "signs": "agree"}, "mean_of_all_copies_eV": {"rev-vdW-DF2": -0.22, "r²SCAN+rVV10": -0.28, "optB88-vdW": -0.21, "RPBE": -0.11}, "in_rev-vdW-DF2": {"copies_by_their_bonds": {"H to 1 Ru": 12, "H to 1 Al": 10}, "bonds_to_the_slab_Å": {"H–Al": "1.58 to 1.59", "H–Ru": "1.67 to 1.68"}, "to_the_nearest_other_copy_Å": "2.47 to 2.53", "mean_bader_charge_e": -0.54, "work_function_eV": 6.27, "largest_move_of_a_slab_atom_Å": 0.18, "the_last_copy_is_bonded": "H to 1 Al", "the_last_copy's_wavenumbers_cm-1": "554 561 1855", "structure_Å": "H 2.07 0.41 0.39; H 4.58 9.55 0.39; H -0.78 4.21 1.76; H -1.23 6.23 0.39; H -1.66 8.30 1.76; H 2.46 9.07 1.76; H 0.42 8.70 0.39; H 3.25 5.03 1.75; H 3.73 2.91 0.40; H 5.39 5.40 0.40; H 5.01 7.54 1.76; H 2.89 7.06 0.39; H -0.41 2.06 0.39; H 1.24 4.58 0.39; H 1.61 2.43 1.76; H 8.37 1.62 1.75; H 7.48 5.82 1.77; H 6.23 1.24 0.40; H 4.14 0.82 1.77; H 7.89 3.73 0.40; H 7.05 7.90 0.39; H 5.81 3.32 1.75"}}, {"copies": 24, "per_nm²": 22.3, "each_further_copy_eV": {"rev-vdW-DF2": -0.07, "r²SCAN+rVV10": 0.05, "optB88-vdW": -0.12, "RPBE": 0.06, "range": "0.18 eV, of values near zero (0.17 eV without RPBE)", "signs": "differ"}, "mean_of_all_copies_eV": {"rev-vdW-DF2": -0.21, "r²SCAN+rVV10": -0.25, "optB88-vdW": -0.21, "RPBE": -0.1}, "in_rev-vdW-DF2": {"copies_by_their_bonds": {"H to 1 Ru": 12, "H to 1 Al": 12}, "bonds_to_the_slab_Å": {"H–Al": "1.58", "H–Ru": "1.67"}, "to_the_nearest_other_copy_Å": "2.53", "mean_bader_charge_e": -0.55, "work_function_eV": 6.85, "largest_move_of_a_slab_atom_Å": 0.17, "the_last_copy_is_bonded": "H to 1 Ru", "the_last_copy's_wavenumbers_cm-1": "726 727 1769", "structure_Å": "H 3.74 2.91 0.37; H 1.24 4.57 0.37; H -0.83 4.15 1.76; H 3.32 4.98 1.76; H 6.64 9.96 1.76; H 4.15 0.83 1.76; H 0.83 6.64 1.76; H 5.81 3.32 1.76; H 8.30 1.66 1.76; H -1.66 8.30 1.76; H 7.06 7.89 0.37; H 4.57 9.55 0.37; H 7.89 3.74 0.37; H 0.42 8.72 0.37; H -1.25 6.23 0.37; H 6.23 1.25 0.37; H 5.40 5.40 0.37; H 2.90 7.06 0.37; H 7.47 5.81 1.76; H 2.49 9.13 1.76; H 4.98 7.47 1.76; H 1.66 2.49 1.76; H -0.42 2.08 0.37; H 2.08 0.42 0.37"}}, {"copies": 25, "per_nm²": 23.3, "each_further_copy_eV": {"rev-vdW-DF2": 0.41, "r²SCAN+rVV10": 0.26, "optB88-vdW": 0.45, "RPBE": 0.6, "range": "0.34 eV, 79% of their mean size (0.19 eV without RPBE)", "signs": "agree"}, "mean_of_all_copies_eV": {"rev-vdW-DF2": -0.19, "r²SCAN+rVV10": -0.23, "optB88-vdW": -0.18, "RPBE": -0.07}, "in_rev-vdW-DF2": {"copies_by_their_bonds": {"H to 1 Al": 12, "H to 1 Ru": 10, "H to 2 Al and 1 Ru": 2, "H to 2 Al and 2 Ru": 1}, "bonds_to_the_slab_Å": {"H–Al": "1.57 to 2.02", "H–Ru": "1.66 to 1.70"}, "to_the_nearest_other_copy_Å": "1.92 to 2.61", "copies_under_a_slab_atom": 1, "mean_bader_charge_e": -0.55, "work_function_eV": 6.74, "largest_move_of_a_slab_atom_Å": 0.3, "the_last_copy_is_bonded": "H to 1 Ru", "the_last_copy's_wavenumbers_cm-1": "699 812 1755", "structure_Å": "H 6.33 1.41 0.39; H 1.24 9.96 -0.52; H 4.22 0.78 1.80; H 4.94 7.50 1.73; H 8.34 1.66 1.77; H 0.84 6.60 1.77; H 6.64 9.96 1.75; H 3.32 4.98 1.75; H 5.80 3.36 1.77; H -1.70 8.30 1.77; H -1.24 6.24 0.37; H 1.25 4.56 0.37; H 5.39 5.40 0.37; H 7.88 3.73 0.37; H 7.05 7.89 0.37; H -0.41 2.07 0.37; H 2.03 0.39 0.38; H 3.74 2.95 0.38; H 1.70 2.46 1.73; H 7.46 5.82 1.74; H -0.82 4.15 1.74; H 0.31 8.55 0.39; H 2.42 9.18 1.80; H 2.90 7.01 0.38; H 4.61 9.57 0.38"}}], "denser_layers": "The search stopped at our limit of 24 copies a nm². The last rows may lie past any real saturation.", "unevenness": "In rev-vdW-DF2 these counts lie above patches of a thinner and a denser layer: 4 (0.16 eV a cell), 8 (0.23 eV a cell), 12 (0.22 eV a cell), 16 (0.27 eV a cell). Either the copies gather into islands, or the cell or the search missed a lower arrangement.", "whether_the_methods_agree_on_further_copies": {"margin_eV": 0.05, "on_each_member's_sign": {"agree": 8, "disagree": 1, "too_close_to_tell": 1}, "on_each_pair's_order": {"agree": 24, "disagree": 4, "too_close_to_tell": 17}}, "run_times": ["a search for a fragment's layers with the learned potential PET-MAD (109 atoms): 948 s on 16 vCPUs (AMD EPYC).", "anneals by molecular dynamics, and relaxations with a learned potential, and not DFT, 10 runs (85 to 109 atoms): 87 to 166 s each on one shared H100.", "relaxations with a learned potential, and not DFT, 10 runs (85 to 109 atoms): 1 s each on one shared H100.", "rev-vdW-DF2 relaxation of a slab in our DFT code, 40 runs (84 to 109 atoms): 25 to 55 s each on 16 vCPUs (AMD EPYC).", "rev-vdW-DF2 single point on a slab in our DFT code, with a search for lower electronic states, 12 runs (84 to 109 atoms): 19 to 251 s each on 16 vCPUs (AMD EPYC).", "r²SCAN+rVV10 single point on a slab in our DFT code, with a search for lower electronic states, 11 runs (84 to 109 atoms): 89 to 147 s each on 16 vCPUs (AMD EPYC).", "optB88-vdW single point on a slab in our DFT code, with a search for lower electronic states, 11 runs (84 to 109 atoms): 33 to 55 s each on 16 vCPUs (AMD EPYC).", "RPBE single point on a slab in our DFT code, with a search for lower electronic states, 11 runs (84 to 109 atoms): 21 to 36 s each on 16 vCPUs (AMD EPYC).", "rev-vdW-DF2 force constants of an adsorbate by finite differences in our DFT code, 10 runs (85 to 109 atoms): 51 to 77 s each on 16 vCPUs (AMD EPYC)."]}